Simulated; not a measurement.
{"formula": "Pb2Mg(BO3)2", "space_group": "C2/m", "property": "relaxed structure and formation energy", "method": {"name": "r²SCAN", "program": "dft", "known_error": "On oxides and halides in our tests, it missed measured formation enthalpies by 0.07 eV per atom and volumes by 1% on average. Its competing phases and elements may have used any of our builds. Put on one zero, their energies agreed within 0.13 meV per atom in nine of ten, but about one magnetic run in fifty ended in another state."}, "notes": ["The values with spin–orbit coupling rest on a further run, with no atom moved. All the others leave it out. In our tests on four compounds of Pb, formation energies lay 0.12 eV per atom below measured enthalpies on average without the coupling, and 0.03 below with it.", "The hull is built from a list of measured and predicted phases of these elements, in the same method. Most of those were relaxed by a learned potential and then loosely by DFT, which in a few left the potential's cell as it was.", "Without spin–orbit coupling, which lowers free atoms of Tl, Pb, Bi and Po, the cohesive energy is too high.", "A label such as O1 counts that element's sites, in the structure's order.", "The formation energy is relative to fcc Pb, hcp Mg, α-rhombohedral B and O₂ molecules.", "Our list of phases has no other structure of this formula, so none was compared.", "The gap in r²SCAN is typically 20 to 30% too narrow, by our tests.", "With spin–orbit coupling a gap in r²SCAN is usually too narrow, so it needn't be nearer the real one than the gap without."], "values": {"formation_energy_eV_per_atom": -2.216, "energy_above_hull_meV_per_atom": 30, "cohesive_energy_eV_per_atom": 5.56, "band_gap_eV": 3.12, "gap_is_direct": false, "least_direct_gap_eV": 3.49, "density_g_per_cm3": 7.09, "volume_Å3_per_atom": 11.84, "magnetic_order": "none", "formation_energy_with_spin_orbit_eV_per_atom": -2.154, "band_gap_with_spin_orbit_eV": 2.78, "least_direct_gap_with_spin_orbit_eV": 3.14, "dimensions_of_bonding": 3, "is_polar": false, "nearest_neighbours_Å": {"B–O": 1.38, "Mg–O": 2.06, "Pb–O": 2.61}, "neighbours": {"Pb": "9 O at 2.61 to 2.82 Å and 4 B (1 at 3.00, 2 at 3.04 and 1 at 3.10 Å)", "Mg": "6 O (4 at 2.06 and 2 at 2.16 Å) [MgO₆ octahedron, angles 86 to 94°]", "B": "3 O at 1.38 Å and 4 Pb (1 at 3.00, 2 at 3.04 and 1 at 3.10 Å)", "O1": "1 B at 1.38 Å, 1 Mg at 2.16 Å and 3 Pb (1 at 2.67 and 2 at 2.75 Å)", "O2": "1 B at 1.38 Å, 1 Mg at 2.06 Å and 3 Pb (1 at 2.61, 1 at 2.69 and 1 at 2.82 Å)"}, "shortest_distances_of_other_pairs_Å": {"Pb–Mg": 3.25, "Pb–Pb": 3.44}, "lowest_mixture_of_other_formulas": [{"formula": "Pb3Mg3(BO3)4", "space_group": "P6_3/m", "share_of_atoms": 0.667, "formation_energy_eV_per_atom": -2.414, "structure_is_by_analogy": true}, {"formula": "Pb8O3(B2O5)(BO3)2", "space_group": "Aea2", "share_of_atoms": 0.197, "formation_energy_eV_per_atom": -1.81, "structure_is_from": "the Materials Project"}, {"formula": "Pb2B2O5", "space_group": "P1", "share_of_atoms": 0.136, "formation_energy_eV_per_atom": -2.056, "structure_is_from": "the Materials Project"}], "energy_above_that_mixture_meV_per_atom": 30}, "structure": {"cell": {"a": 9.12, "b": 5.193, "c": 6.141, "beta": 116.42}, "sites": [["Pb", "4i", 0.2076, 0, 0.6861], ["Mg", "2a", 0, 0, 0], ["B", "4i", 0.4299, 0, 0.2227], ["O", "4i", 0.2635, 0, 0.1513], ["O", "8j", 0.013, 0.2702, 0.254]], "relaxed_in": "r²SCAN", "before_relaxation": {"source": "a calculated one, made by putting other elements into a structure from the Materials Project or the Crystallography Open Database and relaxing it with the learned potential PET-OMat", "space_group": "C2/m", "cell": {"a": 9.199, "b": 5.247, "c": 6.341, "beta": 118.04}, "sites": [["Pb", "4i", 0.2086, 0, 0.691], ["Mg", "2a", 0, 0, 0], ["B", "4i", 0.4353, 0, 0.2208], ["O", "4i", 0.2672, 0, 0.1465], ["O", "8j", 0.0204, 0.2715, 0.2534]]}}, "notes_on_the_results": {"notes": ["DFT reaches this structure both by itself and after a learned potential has taken the relaxation's first steps. No distortion of lower symmetry was looked for, except any that an order of spins or orbitals brings, so the crystal may be unstable against one.", "Through its 9 O, Pb shares faces with 1 Pb and 1 Mg, edges with 4 Pb, 3 Mg and 3 B, and corners with 6 Pb and 3 B. Through its 6 O, Mg shares faces with 2 Pb, edges with 6 Pb, and corners with 6 B. Through its 3 O, B shares edges with 3 Pb, and corners with 3 Pb and 3 Mg.", "No moments survive from a start with parallel spins.", "The band gap is indirect, from the zone-boundary point k = (1, 0, −0.5) to the zone-boundary point k = (1, 0, 0). The least direct gap lies at the zone-boundary point k = (1, 0, 0). Here k is in the reciprocal axes of the conventional cell."]}, "run_times": {"relaxation_and_ground_state": ["The learned potential PET-MAD, first guess at the structure, which DFT may not use (11 atoms): 19 s on 4 vCPUs (AMD EPYC).", "r²SCAN single point, 3 runs (11 atoms): from 5 s (48 k-points) to 10 s (72 k-points, spin-polarised) on 4 vCPUs, summing to 24 s.", "r²SCAN relaxation, 4 runs (11 atoms): from 12 s (45 k-points, 5 steps) to 32 s (72 k-points, 11 steps) on 4 vCPUs, summing to 78 s.", "r²SCAN single point with band energies, 2 runs (11 atoms, 72 k-points): 8 s (bands at 34 k-points) and 14 s (bands at 136 k-points) on 4 vCPUs (Intel Xeon 6975P-C).", "r²SCAN+SOC single point with band energies, 2 runs (11 atoms, 48 k-points): 23 s (bands at 11 k-points) and 35 s (with a search for the band edges over many further k-points) on 4 vCPUs (Intel Xeon).", "Together these used 13 vCPU-minutes."]}}